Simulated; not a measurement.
{"film": "amorphous Ga–Zn oxide (Ga:Zn = 2:1)", "defect": "an added H₂ molecule", "method": "Plane-wave PAW DFT in our DFT code, at the one k-point (¼, ¼, ¼) and at the film's own fixed lattice. r²SCAN found the structures, with the middle of a smooth cutoff at 330 eV in the searches and then at 540 eV. HSE06, DD-PBE0 and HISS are single points at those structures, at 510 eV. DD-PBE0 has 1/ε∞ = 0.313 of exact exchange, by the film's calculated ε∞, and HISS is a double range-separated hybrid. An even number of electrons was relaxed without spin, and then tested for a lower magnetic state in r²SCAN, but in the hybrids only at saddles with a narrow gap. \"HSE06, relaxed\" is no single point, but has each structure converged again in HSE06. At each charge DFT relaxed starting structures about the site, and for a full shell that stayed there a learned potential proposed more. The lowest form at the site was taken, which needn't be the lowest in the cell. Where hops were searched, it then settled, step by step, into any lower minimum that it reaches with its electrons kept, either over less than 0.2 eV or, if that minimum is no hop away, by a way no higher than its lowest hop. Values are for the settled form unless they say otherwise. Only intact H₂ was searched, and a split pair may lie lower. Its turning is treated as a harmonic vibration, which is crude in a wide void. A formation energy has the Fermi level at the conduction edge, counts O from ½O₂ and H from ½H₂ at rest, and has Kumagai and Oba's correction for a charge's images. A level (q/q′) is the Fermi level at which those charges tie. Levels are counted from the same method's conduction edge in the perfect cell, with its atoms at rest, so a negative one is in the gap and a positive one in the band. A hop moves an O or H by over 1.5 Å to another site, or changes what an H is bonded to. It keeps any trapped electrons at every minimum and saddle on its way, and in r²SCAN has a barrier back of at least 0.15 eV. Its barrier is r²SCAN's highest saddle over the start, with no zero-point energy or correction for images. Where it has several, those within 0.1 eV of that one were tested too, and some lower ones, as where its prefactor is large. Its rate adds the waiting time over any of them that lengthens the wait by a quarter or more in some method. An untested one may still be the slowest. A rate is along that one way, and counts no time in any minimum but the start. A hop's end may fall further. A single hop may be undone, so these aren't the activation energies of diffusion. Rates are from harmonic transition-state theory with quantum modes and no thermal expansion, times Skodje and Truhlar's tunnelling factor for a parabolic barrier. A prefactor is one saddle's rate divided by exp(−barrier/kT), so it includes the zero-point energy, which the barrier leaves out. Every method's rate has r²SCAN's prefactor, in which any other mode within 15 cm⁻¹ of zero counts as 15. A site that has no such form, as one that traps nothing, has no value. A hop is a site's lowest of its sort in r²SCAN, even where the defect would sooner ionise. A site has no value where none of that sort was converged, and may have none where its search suggests a lower one, so those that have one needn't be typical. Nor has it one in a method in which the hop is shallow, with a filled level at its start or a counted saddle over the conduction edge or within 0.3 eV of it. Two sites of a cell that give the same values, as where they lead to one form, count once. Each quantity is over the sites that have it in all the methods shown, and a method that lacks over a fifth of its sites isn't shown. Sites are grouped by the metals about the vacant site, the hydroxyl's O or the hydride, and for a level about the O that was taken out.", "film's_making": "The film is modelled by 8 cubic, periodic and stoichiometric cells of 168 atoms, with no surface and no hydrogen of their own. A learned potential cooled each from a melt, at 10 K/ps from 1,900 to 700 K, at no pressure. r²SCAN relaxed the cells to zero pressure, though a cube keeps a shear stress of about 1 GPa, and aged them: it put a vacancy (neutral, and +2) or a proton at each O, or a hydride beside each metal atom, relaxed, undid that and relaxed again, and kept any form that was over 0.04 eV lower with no O–O or metal–metal bond. A wider search can still find lower ones. A sputtered or ALD film isn't made so, and its structure may differ.", "known_errors": {"levels": "At 34 sites r²SCAN's search was repeated with twice the effort and another seed. Of their 60 forms, 49 kept their energy within 0.05 eV. Seven came out lower, by up to 0.4 eV (about 30% of r²SCAN's gap), and four higher, by up to 0.75. Forms in five compositions were relaxed again in cells eight times as large, in r²SCAN at the lower cutoff and with no new search. Some bare vacancies then gave their electrons to the band, and fell by 0.4 to 1.5 eV (30% of r²SCAN's gap or more), so the small cell can hold forms that a film wouldn't. They were all three neutral ones whose filled level lay within 0.3 eV of the conduction edge, three of 13 from there to 0.7, and seven of nine at +1 within 0.6, but none of 13 deeper forms. With electrons kept at the defect, 39 levels moved by 0.05 eV (root mean square; 4% of that gap), and 81 formation energies by 0.06, but 20 others, in which more than five atoms move over 0.5 Å, by 0.18 (15%). At the same structures, 16 r²SCAN levels differed in VASP by 0.04 eV, and 40 formation energies by 0.07 (root mean squares; 3 and 5% of the gap). From each method's conduction edge, 29 levels lay on average 0.57 eV higher in r²SCAN than in the RPA with G₀W₀'s edge, and 0.40 higher in HSE06 (19 and 14% of G₀W₀'s gap). DD-PBE0's and HISS's differed from the RPA's by 2 and 5% of it (root mean squares), though their gaps are 17% wider.", "hops": "At 34 sites r²SCAN's search was repeated with twice the effort and another seed. Of their 50 lowest barriers, 37 stayed within 0.05 eV. The rest moved by a median of 24%, and three several-fold, mostly as the defect began in another form. At the full cutoff and with opposite finite differences, 12 hops' r²SCAN prefactors moved by 0.08 of a decade (root mean square; 20%), but the harmonic approximation itself wasn't tested. Converged again in cells eight times as large, in r²SCAN at the lower cutoff, 61 barriers moved by 0.10 eV (root mean square; 12% of their mean), and most where the defect rearranges the film widely. Nine more had saddles whose filled level lay over r²SCAN's conduction edge or within 0.3 eV of it, and at least four of those ionised. Even with their electrons kept at the defect, the nine fell by 25% on average (17% in HSE06 at those structures), and two by over 75%. At the same structures, 31 r²SCAN barriers differed in VASP by 0.05 eV (root mean square; 6%). Against the RPA at the same structures, 36 barriers of defects with H were on average 12% lower in r²SCAN, and 7 to 8% in HSE06 and DD-PBE0, while HISS's scattered by 12%. For 24 of bare vacancies, the root mean square difference was 5% in HSE06 and DD-PBE0, 10% in r²SCAN and 14% in HISS."}, "lab_check": {"levels": "We found no measured energy of H₂ in such a film, so that is unchecked. In crystalline ZnO, r²SCAN's harmonic H–H stretch was 1.4% under the one that measured lines imply.", "hops": "We found no measured barrier or rate that is known to be this defect's, so these values are unchecked. Models of films' anneals and transistors' drift that were built on like calculations have missed their tests against measurements."}, "density_g/cm³": 5.08, "sites": "8 in 8 cells, each chosen beside its cell's widest void", "mean_gap_eV": {"r²SCAN": 1.87, "HSE06": 3.1, "DD-PBE0": 4.44, "HISS": 4.05, "HSE06, relaxed": 3.13}, "the formation energy at charge 0, where H₂ stays whole, in eV": {"sites": 8, "mean": {"r²SCAN": 0.04, "HSE06": 0.14, "DD-PBE0": 0.12, "HISS": 0.08, "HSE06, relaxed": 0.14}, "standard_deviation": {"r²SCAN": 0.09, "HSE06": 0.1, "DD-PBE0": 0.09, "HISS": 0.1, "HSE06, relaxed": 0.09}, "least": {"r²SCAN": -0.05, "HSE06": 0.03, "DD-PBE0": -0.01, "HISS": -0.09, "HSE06, relaxed": 0.04}, "most": {"r²SCAN": 0.17, "HSE06": 0.28, "DD-PBE0": 0.25, "HISS": 0.21, "HSE06, relaxed": 0.28}}, "the barrier of the lowest hop found at charge 0 (H₂ moves to another place), in eV": {"sites": 8, "mean": {"r²SCAN": 0.73, "HSE06": 0.73, "DD-PBE0": 0.72, "HISS": 0.71, "HSE06, relaxed": 0.74}, "standard_deviation": {"r²SCAN": 0.38, "HSE06": 0.38, "DD-PBE0": 0.38, "HISS": 0.41, "HSE06, relaxed": 0.38}, "least": {"r²SCAN": 0.33, "HSE06": 0.33, "DD-PBE0": 0.32, "HISS": 0.31, "HSE06, relaxed": 0.33}, "most": {"r²SCAN": 1.37, "HSE06": 1.39, "DD-PBE0": 1.41, "HISS": 1.48, "HSE06, relaxed": 1.39}}, "log10 of the rate per second of the lowest hop found at charge 0 (H₂ moves to another place), at 100 °C": {"sites": 8, "mean": {"r²SCAN": 1.7, "HSE06": 1.7, "DD-PBE0": 1.9, "HISS": 2.0, "HSE06, relaxed": 1.6}, "standard_deviation": {"r²SCAN": 5.5, "HSE06": 5.5, "DD-PBE0": 5.5, "HISS": 5.7, "HSE06, relaxed": 5.5}}, "log10 of the rate per second of the lowest hop found at charge 0 (H₂ moves to another place), at 250 °C": {"sites": 8, "mean": {"r²SCAN": 4.6, "HSE06": 4.6, "DD-PBE0": 4.8, "HISS": 4.8, "HSE06, relaxed": 4.6}, "standard_deviation": {"r²SCAN": 4.0, "HSE06": 4.0, "DD-PBE0": 4.0, "HISS": 4.2, "HSE06, relaxed": 4.0}}, "log10 of the rate per second of the lowest hop found at charge 0 (H₂ moves to another place), at 400 °C": {"sites": 8, "mean": {"r²SCAN": 6.2, "HSE06": 6.2, "DD-PBE0": 6.3, "HISS": 6.4, "HSE06, relaxed": 6.2}, "standard_deviation": {"r²SCAN": 3.2, "HSE06": 3.2, "DD-PBE0": 3.2, "HISS": 3.3, "HSE06, relaxed": 3.2}}, "the barrier of the lowest hop found at charge 0 (from H₂ to one H on metal and a hydroxyl), in eV": {"sites": 7, "mean": {"r²SCAN": 0.73, "HSE06": 0.76, "DD-PBE0": 0.81, "HISS": 0.91, "HSE06, relaxed": 0.76}, "standard_deviation": {"r²SCAN": 0.2, "HSE06": 0.23, "DD-PBE0": 0.25, "HISS": 0.3, "HSE06, relaxed": 0.23}, "least": {"r²SCAN": 0.45, "HSE06": 0.46, "DD-PBE0": 0.5, "HISS": 0.59, "HSE06, relaxed": 0.46}, "most": {"r²SCAN": 1.01, "HSE06": 1.08, "DD-PBE0": 1.12, "HISS": 1.29, "HSE06, relaxed": 1.08}}, "log10 of the rate per second of the lowest hop found at charge 0 (from H₂ to one H on metal and a hydroxyl), at 100 °C": {"sites": 7, "mean": {"r²SCAN": 2.8, "HSE06": 2.4, "DD-PBE0": 1.7, "HISS": 0.4, "HSE06, relaxed": 2.4}, "standard_deviation": {"r²SCAN": 2.8, "HSE06": 3.1, "DD-PBE0": 3.3, "HISS": 3.8, "HSE06, relaxed": 3.1}}, "log10 of the rate per second of the lowest hop found at charge 0 (from H₂ to one H on metal and a hydroxyl), at 250 °C": {"sites": 7, "mean": {"r²SCAN": 5.3, "HSE06": 5.0, "DD-PBE0": 4.6, "HISS": 3.6, "HSE06, relaxed": 5.0}, "standard_deviation": {"r²SCAN": 2.1, "HSE06": 2.3, "DD-PBE0": 2.4, "HISS": 2.8, "HSE06, relaxed": 2.3}}, "log10 of the rate per second of the lowest hop found at charge 0 (from H₂ to one H on metal and a hydroxyl), at 400 °C": {"sites": 7, "mean": {"r²SCAN": 6.7, "HSE06": 6.5, "DD-PBE0": 6.1, "HISS": 5.3, "HSE06, relaxed": 6.4}, "standard_deviation": {"r²SCAN": 1.7, "HSE06": 1.8, "DD-PBE0": 1.9, "HISS": 2.2, "HSE06, relaxed": 1.8}}}